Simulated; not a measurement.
{"material": "amorphous AlN", "defect": "Ir in place of Al", "method": "These results are calculated by density functional theory, in the hybrid HSE06 unless a key names another functional. The film is modelled by 6 periodic cells, with no surface, which were chosen from 12 for a low energy and a wide gap. First the learned potential PET-MAD-S 1.6 quenched them from the melt at about 100 K/ps, with springs to keep hot anions from pairing. r²SCAN then aged each by keeping whichever of over 100 local disturbances lowered it, and r²SCAN+rVV10 relaxed it to zero stress. Plain r²SCAN then relaxed its atoms once more. Each site is a random Al atom of a cell. The film only relaxes about the defect, and isn't melted or annealed with it, so an impurity that was there during growth may be bonded otherwise. Our plane-wave PAW DFT code relaxed each charge at fixed volume and spin, first in r²SCAN (500 eV) from distorted starts and from the neighbouring charges' structures, and then in HSE06 (450 eV) from the best of those, and at some sites also from the bond that two holes make in the cell with nothing added, at the k-point (¼, ¼, ¼), with Γ too for the band edges. Spin–orbit coupling and zero-point motion are left out. Charged cells have Kumagai and Oba's correction, and vertical levels that of Gake et al., both in our own code, with the film's dielectric constants from perturbation theory in r²SCAN, at Γ in one to three of its cells. A carrier that is trapped away from the defect gets a point charge of its own, even in a neutral cell. Where such a neutral has one pair and no spin, the defect's point charge is shifted by the dipole of the ions' moves. With a distant carrier the correction is rough, and can be off by more than the error stated below.", "known_error": "In our tests, mostly on vacancies, H and main-group guests in oxides and nitrides, a site's thermodynamic level in HSE06 moved by 0.05 eV in VASP at the same structures (root mean square), by 0.2 in a cell four times as large, and by 0.2 with 60% more starts, which moved a mean of six sites by 0.1. Most hardly moved, and a few by 1 eV or more. Those starts moved HSE06's vertical levels by 0.4 eV, and formation energies in both HSE06 and r²SCAN by 0.2, apart from two sites in Si₃N₄. Where we compared them, HSE06's gaps of such cells lay from about 1.5 eV under measured ones (SiO₂ and AlN) to about 1 over (Nb₂O₅), so whether a level near an edge is in a real film's gap isn't settled.", "check_against_measurements": "We found no measured level of an identified defect in an amorphous nitride. In HSE06, eleven vertical levels in amorphous oxides were 0.9 eV from measured absorption, photoemission and detrapping energies (root mean square), which misses our bar of 0.6, though an absorption also has the attraction that these leave out. The error in a change was 1.2 eV, against 2.1 for predicting none. HSE06's thermodynamic levels in two silicate glasses failed against redox potentials in melts: under 80% of pairs were in order, and changes were worse than predicting none. A melt compensates each charge and these cells don't, and the errors follow the defect's charge, by about 1 eV for each unit.", "definitions": "A level is the Fermi level at which two relaxed charges are equal in energy, whatever barrier lies between them. A vertical level keeps the atoms of its first charge, and has no attraction between electron and hole. Each method's edges are its own highest filled and lowest empty levels of the same cell with nothing added. They can be tail states, and they and the film's own traps can lie on the miscoordinated atoms that a fast quench leaves. U is the level at which a charge gains an electron less that at which it loses one. It is given only at sites where every carrier is on or beside the defect, and the spin on the Ir changes in both steps with no bond between anions made or broken, so its mean needn't be the difference of the mean levels. A carrier counts as spread if under about half of it lies in a sphere of 15 atoms' volume. So small a cell can't hold a shallow, hydrogen-like state. A state with no unpaired electron is spin-restricted. Each method has its own state of each charge, which is the lowest that it found before any correction, except that one with a spread carrier has to be 0.7 eV lower to count, and one with a carrier trapped elsewhere 0.5 eV. Charges that weren't tried can be lower, as the film itself can trap further carriers. A bond is any contact within 0.45 Å of the covalent radii's sum that no third atom bridges at over 80°. But two cations, or two anions, that have two N or O neighbours in common count as bonded only if they share a filled orbital near the gap. Formation energies have the Fermi level at the method's own valence edge, and exchange atoms with fcc Ir and fcc Al. They leave out what the glass itself gained, where undoing the defect shows a gain. If the Ir held all the change, its formal valence would be the charge plus 3. An atom's spin or share is that in its Voronoi cell. Where a state lists contacts between the film's cations, two that have an N or O neighbour in common appear only if they share a filled orbital near the gap. A real bond can be missing from that list.", "charges_tried": ["+2", "+1", "0", "−1", "−2"], "site": "4 of 6", "place_angstrom": [1.56, 1.09, 7.09], "bonds_of_the_Al_that_was_there_in_r2scan": "N at 1.92, N at 1.95, N at 1.96, N at 2.02 Å", "the_host_cells_atoms_by_number_of_bonds_in_r2scan": {"Al": {"3": 1, "4": 46, "5": 7}, "N": {"3": 2, "4": 48, "5": 4}}, "structure_before_relaxing_made_from_the_r2scan_host": {"lattice_angstrom": [[10.64, 0.032, 0.076], [0.032, 10.43, -0.013], [0.077, -0.012, 10.576]], "positions_angstrom": {"Al1": [0.08, 3.07, 1.51], "Al2": [3.07, 3.38, 2.06], "Al3": [7.61, 7.32, 9.14], "Al4": [1.9, 0.42, 2.37], "Al5": [6.91, 9.7, 7.5], "Al6": [1.07, 4.01, 9.24], "Al7": [3.05, 5.89, 10.3], "Al8": [10.5, 1.34, 9.67], "Al9": [6.31, 9.8, 10.33], "Al10": [8.02, 2.43, 0.24], "Al11": [1.27, 5.25, 1.97], "Al12": [1.9, 6.52, 4.48], "Al13": [4.07, 3.33, 9.37], "Al14": [9.0, 4.56, 8.73], "Al15": [5.57, 10.04, 2.49], "Al16": [0.2, 6.33, 6.88], "Al17": [3.34, 9.03, 0.44], "Al18": [6.84, 1.03, 5.59], "Al19": [6.19, 1.98, 8.67], "Al20": [9.83, 1.32, 5.18], "Al21": [0.32, 9.42, 4.92], "Al22": [7.14, 7.57, 1.67], "Al23": [8.48, 9.58, 3.5], "Al24": [8.55, 4.41, 5.58], "Al25": [6.03, 8.56, 4.52], "Al26": [3.07, 5.5, 7.19], "Al27": [9.64, 6.77, 3.81], "Al28": [3.93, 2.73, 6.53], "Al29": [3.9, 0.07, 8.43], "Al30": [5.58, 2.26, 0.91], "Al31": [10.1, 0.77, 2.19], "Al32": [7.27, 4.97, 2.44], "Al33": [9.98, 9.31, 7.76], "Al34": [0.58, 8.18, 1.86], "Al35": [7.62, 2.28, 3.06], "Al36": [5.61, 3.94, 4.78], "Al37": [4.65, 7.67, 8.6], "Al38": [6.13, 4.9, 7.8], "Al39": [1.31, 8.48, 9.44], "Al40": [6.55, 5.11, 10.47], "Al41": [4.76, 6.52, 5.56], "Al42": [9.36, 9.02, 0.22], "Al43": [3.12, 8.49, 3.56], "Al44": [0.72, 3.85, 6.39], "Al45": [4.42, 5.67, 2.53], "Al46": [8.21, 7.48, 5.93], "Al47": [4.45, 10.44, 5.56], "Al48": [2.36, 1.4, 10.29], "Al49": [4.65, 2.03, 3.53], "Al50": [9.65, 6.08, 0.57], "Al51": [1.67, 2.32, 4.13], "Al52": [2.36, 8.47, 6.65], "Al53": [8.63, 2.49, 7.47], "N54": [3.01, 5.25, 1.38], "N55": [9.71, 9.47, 2.03], "N56": [10.6, 0.18, 6.51], "N57": [4.95, 9.48, 0.95], "N58": [7.79, 4.22, 7.28], "N59": [4.72, 4.62, 6.38], "N60": [1.64, 5.47, 5.97], "N61": [10.68, 4.83, 8.02], "N62": [0.83, 1.36, 0.94], "N63": [3.75, 7.24, 6.98], "N64": [3.74, 6.7, 3.94], "N65": [1.8, 8.37, 4.89], "N66": [5.96, 6.11, 1.59], "N67": [8.29, 8.37, 7.62], "N68": [3.0, 1.65, 3.05], "N69": [4.53, 3.91, 3.27], "N70": [0.29, 4.58, 0.42], "N71": [9.78, 2.97, 5.95], "N72": [6.18, 9.81, 5.86], "N73": [5.14, 1.95, 5.31], "N74": [9.07, 2.22, 1.83], "N75": [2.22, 9.07, 2.0], "N76": [7.67, 8.48, 10.61], "N77": [9.43, 6.05, 5.59], "N78": [1.22, 3.64, 2.88], "N79": [6.49, 6.97, 5.33], "N80": [6.93, 3.66, 1.12], "N81": [2.08, 2.57, 5.98], "N82": [2.85, 4.7, 8.9], "N83": [5.98, 6.44, 8.87], "N84": [4.34, 1.9, 8.16], "N85": [7.38, 3.95, 4.11], "N86": [0.79, 7.99, 7.64], "N87": [1.35, 2.11, 8.81], "N88": [9.18, 2.68, 9.31], "N89": [6.01, 1.41, 2.54], "N90": [8.37, 5.76, 9.91], "N91": [7.35, 1.2, 7.38], "N92": [10.2, 10.01, 9.45], "N93": [0.72, 6.65, 3.0], "N94": [8.64, 6.3, 2.25], "N95": [5.84, 3.79, 9.25], "N96": [2.64, 10.11, 9.72], "N97": [5.47, 9.42, 8.65], "N98": [0.48, 0.73, 3.77], "N99": [3.13, 7.59, 9.82], "N100": [10.71, 7.64, 0.24], "N101": [6.7, 1.21, 10.29], "N102": [3.04, 10.24, 6.79], "N103": [3.68, 2.52, 0.43], "N104": [9.35, 8.5, 4.69], "N105": [8.22, 0.94, 4.32], "N106": [6.93, 8.87, 2.96], "N107": [4.47, 9.58, 3.95], "Ir108": [1.56, 1.09, 7.09]}}, "gap_in_hse06_ev": 3.6, "gap_in_r2scan_ev": 2.86, "levels": [{"charges": "+2/+1", "above_valence_edge_in_hse06_ev": 0.63, "below_conduction_edge_in_hse06_ev": 2.97, "above_valence_edge_in_r2scan_ev": -0.48, "notes_on_hse06": ["Here a carrier lies mainly on the film's atoms beyond the defect's first neighbours at charge +2, in a trap that the film has anyway or that the defect made."]}, {"charges": "+1/0", "above_valence_edge_in_hse06_ev": 0.8, "below_conduction_edge_in_hse06_ev": 2.8, "above_valence_edge_in_r2scan_ev": 0.41}, {"charges": "0/−1", "above_valence_edge_in_hse06_ev": 2.02, "below_conduction_edge_in_hse06_ev": 1.59, "above_valence_edge_in_r2scan_ev": 1.42}, {"charges": "−1/−2", "above_valence_edge_in_hse06_ev": 2.08, "below_conduction_edge_in_hse06_ev": 1.52, "above_valence_edge_in_r2scan_ev": 1.52}], "vertical_levels": [{"from_charge": "+1", "to_charge": "0", "above_valence_edge_in_hse06_ev": 1.65, "below_conduction_edge_in_hse06_ev": 1.95}, {"from_charge": "0", "to_charge": "+1", "above_valence_edge_in_hse06_ev": 0.03, "below_conduction_edge_in_hse06_ev": 3.58}, {"from_charge": "0", "to_charge": "−1", "above_valence_edge_in_hse06_ev": 3.41, "below_conduction_edge_in_hse06_ev": 0.19}, {"from_charge": "−1", "to_charge": "0", "above_valence_edge_in_hse06_ev": 1.01, "below_conduction_edge_in_hse06_ev": 2.6}, {"from_charge": "−1", "to_charge": "−2", "above_valence_edge_in_hse06_ev": 3.86, "below_conduction_edge_in_hse06_ev": -0.26, "notes_on_hse06": ["Here it lies within the conduction band."]}, {"from_charge": "−2", "to_charge": "−1", "above_valence_edge_in_hse06_ev": 1.19, "below_conduction_edge_in_hse06_ev": 2.41}], "u_by_charge_in_hse06_ev": {"0": 1.21, "−1": 0.07}, "states_in_hse06": [{"charge": "+2", "unpaired_electrons": 0, "carriers": "some trapped elsewhere in the film", "lowest_of_the_charges_tried_at_fermi_levels": "below 0.63 eV", "formation_energy_in_r2scan_ev": 6.3, "correction_included_in_hse06_ev": 0.99, "bonds_of_the_added_Ir": "N at 2.03, N at 2.09, N at 2.13, N at 2.16 Å", "new_bonds_between_anions": ["N74–N80 at 1.52 Å"], "trapped_pairs": [{"what": "two holes, in a new bond", "mainly_on": [{"atom": "N74", "from_the_added_atom_angstrom": 6.0, "bonds": "N at 1.52, Al at 1.87, Al at 1.88, Al at 1.95 Å"}, {"atom": "N80", "from_the_added_atom_angstrom": 6.6, "bonds": "N at 1.52, Al at 1.83, Al at 1.89, Al at 1.94 Å"}]}], "other_minima": [{"uncorrected_energy_over_this_in_hse06_ev": 0.49, "unpaired_electrons": 2}, {"uncorrected_energy_over_this_in_hse06_ev": 0.55, "unpaired_electrons": 0, "carriers": "on or beside the defect"}, {"uncorrected_energy_over_this_in_hse06_ev": 1.38, "unpaired_electrons": 4}], "unpaired_electrons_tried_in_either_method": [0, 2, 4], "starts": {"HSE06": 4, "r²SCAN": 19}, "largest_force_ev_per_angstrom": 0.039, "relaxed_positions_of_atoms_that_moved_over_0.15_angstrom": {"Al6": [1.12, 4.18, 9.3], "Al8": [10.32, 1.47, 9.73], "Al10": [7.49, 2.71, -0.14], "Al19": [6.13, 1.83, 8.55], "Al22": [7.29, 7.48, 1.68], "Al30": [5.08, 1.35, 0.84], "Al31": [9.94, 0.93, 2.24], "Al32": [7.52, 4.94, 2.53], "Al40": [6.53, 5.41, 10.37], "Al48": [2.19, 1.43, 10.31], "N57": [4.86, 9.88, 0.88], "N66": [6.13, 5.91, 1.59], "N70": [0.37, 4.71, 0.45], "N74": [9.08, 2.57, 1.94], "N80": [7.86, 3.38, 1.51], "N87": [1.22, 2.33, 8.97], "N88": [9.02, 2.75, 9.29], "N92": [10.08, 10.13, 9.4], "N95": [6.04, 3.75, 9.48], "N101": [6.58, 1.16, 10.21], "Ir108": [1.5, 1.09, 7.39]}}, {"charge": "+1", "unpaired_electrons": 1, "carriers": "on or beside the defect", "lowest_of_the_charges_tried_at_fermi_levels": "above 0.63 eV and below 0.80 eV", "formation_energy_in_r2scan_ev": 5.82, "correction_included_in_hse06_ev": 0.39, "bonds_of_the_added_Ir": "N at 2.03, N at 2.03, N at 2.05, N at 2.08 Å", "atoms_with_most_spin": [{"atom": "Ir108", "spin": 0.6}, {"atom": "N102", "spin": 0.1, "from_the_added_atom_angstrom": 2.0, "bonds": "Al at 1.87, Al at 1.90, Al at 1.91, Ir at 2.03 Å"}], "other_minima": [{"uncorrected_energy_over_this_in_hse06_ev": 0.88, "unpaired_electrons": 3}, {"uncorrected_energy_over_this_in_hse06_ev": 0.97, "unpaired_electrons": 1, "carriers": "some trapped elsewhere in the film"}], "unpaired_electrons_tried_in_either_method": [1, 3, 5], "starts": {"HSE06": 3, "r²SCAN": 21}, "largest_force_ev_per_angstrom": 0.033, "relaxed_positions_of_atoms_that_moved_over_0.15_angstrom": {"N87": [1.32, 2.25, 8.94], "Ir108": [1.65, 1.05, 7.33]}}, {"charge": "0", "unpaired_electrons": 0, "carriers": "on or beside the defect", "lowest_of_the_charges_tried_at_fermi_levels": "above 0.80 eV and below 2.02 eV", "formation_energy_in_r2scan_ev": 6.23, "bonds_of_the_added_Ir": "N at 2.09, N at 2.12, N at 2.15, N at 2.29, N at 2.42, N at 2.49 Å", "other_minima": [{"uncorrected_energy_over_this_in_hse06_ev": 0.35, "unpaired_electrons": 2}], "unpaired_electrons_tried_in_either_method": [0, 2, 4], "starts": {"HSE06": 2, "r²SCAN": 16}, "largest_force_ev_per_angstrom": 0.039, "relaxed_positions_of_atoms_that_moved_over_0.15_angstrom": {"Al6": [1.04, 4.19, 9.35], "Al8": [10.42, 1.39, 9.31], "N57": [4.89, 9.64, 0.89], "N62": [0.97, 1.33, 1.16], "N84": [4.01, 1.89, 8.13], "N87": [1.29, 2.38, 9.14], "N96": [2.52, 10.19, 9.54], "N102": [3.23, 10.09, 6.69], "Ir108": [1.94, 1.11, 7.53]}}, {"charge": "−1", "unpaired_electrons": 1, "carriers": "on or beside the defect", "lowest_of_the_charges_tried_at_fermi_levels": "above 2.02 eV and below 2.08 eV", "formation_energy_in_r2scan_ev": 7.64, "correction_included_in_hse06_ev": 0.0, "bonds_of_the_added_Ir": "N at 2.12, N at 2.13, N at 2.16, N at 2.50, Al at 2.55 Å", "atoms_with_most_spin": [{"atom": "Ir108", "spin": 0.71}, {"atom": "N56", "spin": 0.13, "from_the_added_atom_angstrom": 2.6, "bonds": "Al at 1.82, Al at 1.84, Al at 1.86 Å"}], "other_minima": [{"uncorrected_energy_over_this_in_hse06_ev": 0.27, "unpaired_electrons": 3}], "unpaired_electrons_tried_in_either_method": [1, 3], "starts": {"HSE06": 2, "r²SCAN": 15}, "largest_force_ev_per_angstrom": 0.013, "relaxed_positions_of_atoms_that_moved_over_0.15_angstrom": {"Al4": [1.96, 0.41, 2.52], "Al6": [1.08, 4.19, 9.36], "Al8": [10.46, 1.37, 9.27], "Al48": [2.32, 1.43, 10.44], "N56": [10.37, 0.06, 6.5], "N57": [4.87, 9.65, 0.88], "N62": [1.0, 1.33, 1.18], "N68": [3.05, 1.65, 3.19], "N87": [1.34, 2.39, 9.18], "N96": [2.52, 10.2, 9.56], "N102": [3.19, 10.14, 6.7], "Ir108": [1.77, 1.09, 7.57]}}, {"charge": "−2", "unpaired_electrons": 0, "carriers": "on or beside the defect", "lowest_of_the_charges_tried_at_fermi_levels": "above 2.08 eV", "formation_energy_in_r2scan_ev": 9.16, "correction_included_in_hse06_ev": 0.31, "bonds_of_the_added_Ir": "N at 2.07, N at 2.18, N at 2.19, N at 2.54, Al at 2.76 Å", "other_minima": [{"uncorrected_energy_over_this_in_hse06_ev": 0.65, "unpaired_electrons": 2}], "unpaired_electrons_tried_in_either_method": [0, 2, 4], "starts": {"HSE06": 2, "r²SCAN": 18}, "largest_force_ev_per_angstrom": 0.017, "relaxed_positions_of_atoms_that_moved_over_0.15_angstrom": {"Al6": [1.11, 4.17, 9.31], "Al7": [3.2, 5.91, 10.31], "Al8": [10.54, 1.54, 9.76], "Al25": [6.15, 8.52, 4.41], "Al28": [3.44, 1.77, 6.66], "Al36": [5.47, 3.85, 4.93], "Al42": [9.41, 9.12, 0.11], "Al47": [4.66, 10.28, 5.49], "Al53": [8.86, 2.35, 7.52], "N56": [10.23, -0.04, 6.31], "N59": [4.82, 4.82, 6.37], "N71": [9.7, 3.01, 5.8], "N72": [6.39, 9.75, 5.76], "N73": [5.05, 1.84, 5.38], "N81": [1.82, 2.4, 6.05], "N84": [4.33, 1.8, 8.28], "N87": [1.46, 2.38, 9.11], "N92": [10.28, 10.16, 9.3], "N102": [3.32, 10.24, 6.71], "N104": [9.32, 8.44, 4.56], "Ir108": [0.72, 1.15, 7.46]}}]}